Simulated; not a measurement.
{"fragment": "TiCl3", "formula": "TiCl3", "face": "C49-TiSi₂(021)", "about": "Part of a network of reactions for the thermal atomic layer deposition of TiSi2 on itself. The slab was cut from the crystal at rev-vdW-DF2's lattice (a = 3.537, b = 13.585, c = 3.572 Å), and is 8.6 Å thick, with its lowest 56% of atoms held and Si outermost. In rev-vdW-DF2 it had the lowest surface energy, by only 0.1%, of 34 endings of 9 low-index faces that aren't polar, each in its smallest cell, at chemical potentials midway between those of the film's equilibria with its two neighbouring solids. In rev-vdW-DF2's tests of this slab with Cl, CO and an adatom, a finer k-mesh than the energies' moved an energy of adsorption by up to 0.010 eV (0.7%), a wider cell (where the site was the same) by 0.01 eV (0.8%), and more held layers by 0.04 eV (3.3%), where the percentages are of those energies' mean size. By rev-vdW-DF2's static energies this ending would take up more Si even at the film's Si-poor limit, so a lone fragment here binds to a face that would probably be partly covered. The solid TiSi2 of a cycle's reactions is the usual form, against which this one's static energy is -0.015 eV an atom in rev-vdW-DF2. The film is taken to be this form of the crystal, though it may grow in another, or be amorphous.", "method": "Plane-wave PAW DFT. rev-vdW-DF2 made the structures and vibrations, from starts that learned potentials proposed, and r²SCAN+rVV10, optB88-vdW and RPBE are single points on those structures. optB88-vdW is close kin to rev-vdW-DF2, so their agreement shows little, and RPBE has no dispersion, so it binds large fragments too weakly. A star marks what is adsorbed. Each fragment is alone in its cell on a clean face, where a film that grows is crowded and rough. Energies are electronic, with no zero-point energy unless they say so. The slab is Ti30Si60, with its lowest 50 atoms held, in a cell of 1.36 nm² by 25 Å, with a dipole correction. Its k-mesh is 2×2 shifted for structures and 3×3 for energies, which are extrapolated from a Gaussian smearing of 0.2 eV. Each energy had a search for lower electronic states. rev-vdW-DF2's also tested for a magnet, and the other methods have spin only where it found one. Free molecules and solids were relaxed in rev-vdW-DF2 too, in cells and meshes of their own, and each method has one cutoff for them and the slab. Atoms count as bonded within 1.22 times the sum of their covalent radii plus 0.1 Å, and hollows of different stacking aren't told apart. Wavenumbers are with the slab held still, so by the reduced mass the stretch of a bond to one of its atoms is too low, by up to about half where that atom is much the lighter.", "search": "The learned potential PET-MAD relaxed 112 starts, which were made by docking it at random sites. It then tried 64 changes to the lowest. Another learned potential relaxed 144 more starts. DFT relaxed 5 of the proposed structures.", "known_errors": ["Against 9 binding energies of H, O and small molecules on Ru, Rh and Ir, derived from measurements, the mean absolute error was 0.33 eV (29% of the mean size) in rev-vdW-DF2, 0.49 (43%) in r²SCAN+rVV10, 0.33 (29%) in optB88-vdW and 0.29 (25%) in RPBE. In rev-vdW-DF2, all of them were too strong. RPBE's error is mostly that of NH₃ and two alkanes, which it binds too weakly or not at all. In rev-vdW-DF2, 7 differences between them of over 0.2 eV (0.61 on average) were 25% off, and 100% had the right sign. So rev-vdW-DF2 missed our pass mark (0.2 eV and 25%, with differences under 50% off and 85% right in sign). Trends between faces are barely tested. No measured case had a halogen, a precursor or a large ligand, or was on Mo or a compound.", "In all 26 whole reactions that were checked against tabulated enthalpies (of metal halides, carbonyls and RuO₄), all four methods put the way from the gaseous precursor to the film too far uphill, by a mean 1.6 to 1.9 eV a molecule (47% to 57% of the mean size). Their spread doesn't show this error, and how it's shared among the steps is unknown.", "A random 75 early fragments were searched again, about three times as hard and from another seed. In rev-vdW-DF2 that found a state over 0.1 eV lower (3% of a mean formation energy) in 6 of them, by at most 0.8 eV. The larger ones among them had had about 50 to 65 starts on PET-MAD, where later ones have 112."], "first_starts_that_became_something_else_on_PET-MAD": {"TiCl2* + Cl*": 11}, "adsorption_energy_eV": {"reaction": "TiCl3(g) → TiCl3*", "unpaired_electrons_in_the_gas": 1, "rev-vdW-DF2": -2.46, "r²SCAN+rVV10": -2.42, "optB88-vdW": -2.48, "RPBE": -0.9, "range": "1.58 eV, 77% of their mean size (0.06 eV without RPBE)", "signs": "agree"}, "formation_energy_eV": {"reaction": "Ti(solid) + 3 HCl(g) → TiCl3* + 1.5 H2(g)", "rev-vdW-DF2": -5.13, "r²SCAN+rVV10": -5.45, "optB88-vdW": -5.39, "RPBE": -3.73, "range": "1.72 eV, 35% of their mean size (0.32 eV without RPBE)", "signs": "agree"}, "desorption": {"about": "Whole, by detailed balance with an ideal gas, assuming that every collision sticks with no barrier, on 15 sites a nm². It may react sooner. The adsorbate's atoms vibrate harmonically on a rigid slab, with imaginary modes and those under 50 cm⁻¹ raised to that, which understates the entropy of what is loosely bound.", "°C": [200, 300, 400], "rev-vdW-DF2_zero_point_change_on_adsorbing_eV": 0.04, "free_energy_of_adsorption_at_10_Pa_eV": {"rev-vdW-DF2": [-1.02, -0.74, -0.46], "r²SCAN+rVV10": [-0.98, -0.7, -0.41], "optB88-vdW": [-1.04, -0.76, -0.47], "RPBE": [0.54, 0.82, 1.1]}, "log10_rate_constant_per_s": {"rev-vdW-DF2": [-7.1, -2.7, 0.3], "r²SCAN+rVV10": [-6.6, -2.3, 0.6], "optB88-vdW": [-7.3, -2.9, 0.2], "RPBE": [9.5, 11.0, 12.0], "range": [16.8, 13.9, 11.8], "range_without_RPBE": [0.7, 0.6, 0.4]}}, "in_rev-vdW-DF2": {"bonded": "Ti to 2 Si and 2 Ti; Cl to 2 Ti (×2)", "bonds_to_the_slab_Å": {"Ti1–Si(s)": [2.5, 2.5], "Ti1–Ti(s)": [3.18, 3.31], "Cl3–Ti(s)": [2.54, 2.72], "Cl4–Ti(s)": [2.54, 2.72]}, "own_bonds_Å": {"Ti1–Cl2": 2.2, "Ti1–Cl3": 2.46, "Ti1–Cl4": 2.46}, "bader_charge_e": -0.45, "bader_charges_e": {"Ti1": 1.47, "Cl2": -0.55, "Cl3": -0.68, "Cl4": -0.68}, "work_function_eV": {"clean": 4.95, "with_it": 5.02}, "d_band_centre_of_the_bonded_atoms_when_clean_eV": 1.01, "largest_move_of_a_slab_atom_Å": 1.33, "wavenumbers_cm-1": "45 52 113 121 156 175 184 193 200 264 271 449", "poses_and_their_eV_above_it_on_the_structures_mesh": [["Ti to 2 Si and 2 Ti; Cl to 2 Ti (×2)", 0.0], ["Ti to 3 Si and 2 Ti; Cl to 1 Ti (×2)", 0.01], ["Ti to 3 Si and 2 Ti; Cl to 1 Ti (×2)", 0.02], ["Ti to 2 Si and 1 Ti; Cl to 2 Ti", 0.29]], "structure_Å": "Ti1 0.00 0.00 1.56; Cl2 0.58 0.67 3.57; Cl3 -2.37 -0.27 0.96; Cl4 0.07 -2.39 0.96; Ti(s) 1.03 1.18 -1.36; Ti(s) -1.24 -1.43 -0.99; Si(s) -0.68 2.10 0.38; Si(s) 2.17 -0.38 0.38; Ti(s) -3.84 0.91 -1.00; Ti(s) 1.44 -3.68 -1.00"}, "notes_on_the_results": {"doubts": ["It moves an atom of the slab by 1.33 Å, so it doesn't simply lie on the face as that was cut."]}, "run_times": ["a search for a fragment's poses with the learned potential PET-MAD (94 atoms): 354 s on 16 vCPUs (AMD EPYC).", "relaxations with a learned potential, and not DFT (94 atoms): 15 s on one shared H100.", "rev-vdW-DF2 relaxation of a slab, 6 runs (90 to 94 atoms): 52 to 216 s each on 16 vCPUs (AMD EPYC, Intel Xeon).", "rev-vdW-DF2 single point on a slab, with a search for lower electronic states, 4 runs (90 to 94 atoms): 31 to 574 s each on 16 vCPUs (AMD EPYC, Intel Xeon).", "r²SCAN+rVV10 single point on a slab, with a search for lower electronic states, 2 runs (90 to 94 atoms): 119 to 419 s each on 16 vCPUs (AMD EPYC, Intel Xeon).", "optB88-vdW single point on a slab, with a search for lower electronic states, 2 runs (90 to 94 atoms): 33 to 81 s each on 16 vCPUs (AMD EPYC, Intel Xeon).", "RPBE single point on a slab, with a search for lower electronic states, 2 runs (90 to 94 atoms): 44 to 78 s each on 16 vCPUs (AMD EPYC, Intel Xeon).", "rev-vdW-DF2 force constants of an adsorbate by finite differences in the DFT code (94 atoms): 470 s on 16 vCPUs (Intel Xeon)."]}